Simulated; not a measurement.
{"about": "The threshold displacement energy is the least kinetic energy that one atom of a crystal has to be given for a defect to be left behind. It decides which ions and electrons damage the crystal in plasma etching, ion implantation and electron microscopy, and it depends strongly on the direction of the kick. This record gathers one atom's thresholds in all the directions that were calculated, each of which has a record of its own. Simulators of implantation and radiation damage take the mean over directions. The damage may be among any of the crystal's elements, and not only the struck one.", "case": "In, bonded to 4 As, in InGaAs2 (CuAu-ordered zinc blende structure)", "method": "Born–Oppenheimer molecular dynamics in r²SCAN, in VASP (plane waves to 300 eV, the PAW files In_d_GW, Ga, As, one mean-value k-point, no spin, and Gaussian smearing of 0.1 eV), in a cell of 144 atoms at the lattice constants of r²SCAN. One atom of the relaxed crystal is given the kick, and our own velocity Verlet integrator moves the atoms on VASP's forces. Friction on the half of the atoms that lie farthest from the kick stands in for the rest of the crystal. A trajectory ends once every atom is back on a site of its own element, though not necessarily its first one, or once the damage has stopped changing. What is left is then relaxed, and counts as damage if an atom is still out of place and the cell lies over 0.5 eV above the perfect one. The kick is raised in strides of 20%, or more while no atom gets far, and the first stride that leaves damage is halved. Where an atom first went over 1.8 bonds and came back, at under two thirds of the threshold, the kicks 9.5% on either side are tried too. This ordered crystal stands in for the alloy in chips, which is random.", "limits": "The nuclei are classical and start at rest, with no thermal or zero-point motion, which would blur the threshold. The electrons stay in their lowest state without spin, so excited states and doping play no part. The cell as a whole is neutral, though a vacancy and an interstitial in it can take opposite charges. Damage counts as lasting if it's still there at the end, however small the barrier to its healing, so much of it may not survive at room temperature. A stronger kick doesn't always leave more damage, and a narrow window of damage can be missed between the kicks that were tried, or below them.", "tests_of_the_method": "The cell's size, the friction and the rules for ending a trajectory were tested without DFT, on 180 thresholds in eight classical models of Si, diamond, SiC, GaN, CdTe, quartz and MgO, against longer runs in cells of about 4,000 atoms with no friction, and with the damage relaxed in both. Of the thresholds for any damage, 60% were the same and 86% within 20%, but 8% differed by over a factor of 1.5, and those for a vacancy and an interstitial did about as well. In the same models a search in steps of 9.5% found a lower window of damage in a tenth of the cases, a median 30% lower. The PAW files' errors at short range are from two free atoms' energy in r²SCAN, in VASP at 400 eV, less that with all electrons, in PySCF. Of 24 relaxed vacancy–interstitial pairs that were drawn at random (in Al2O3, AlN, GaAs, Ge, MgO, Si3N4, SiC, SiGe, SiO2), and run for 0.5 ps at about 250 K, 24 lasted. ", "lab_check": "In tetrahedral semiconductors this method passed its check against measurements. It sets r²SCAN's least threshold for a vacancy and an interstitial, over 10 to 16 directions, against one study's least threshold for each atom, as measured by irradiation with electrons: Si in Si, 10.4 against 12.9 eV (−19%, Loferski and Rappaport, Phys. Rev. 111, 432 (1958)); Ge in Ge, 9.52 against 14.5 eV (−34%, Loferski and Rappaport, Phys. Rev. 111, 432 (1958)); C in diamond, 31.1 against 35 eV (−11%, Phys. Rev. B 14, 3690 (1976)); C in SiC (3C), 18 against 21 eV (−14%, Limoge, C. R. Physique 9, 370 (2008)); As in GaAs, 10.4 against 10 eV (+4%, Barry et al., IEEE Trans. Nucl. Sci. 37, 1726 (1990)); P in InP, 10.4 against 8 eV (+30%, Massarani and Bourgoin, Phys. Rev. B 34, 2470 (1986)); Ga in GaN, 23.7 against 19 eV (+25%, IEEE Trans. Nucl. Sci. (2002)). The median error is 19%, against a pass mark of 25%. Of the 13 pairs whose measured values differ by a factor of 1.5 or more, 11 are in the right order, against a mark of 80%, and the error in their log ratios is 32% of those ratios' size, against a mark of 50%. Our rule for an empty site was changed after InP's first results had been seen. That is 7 of the 14 atoms that were planned, and the rest were left out for their cost and their little use in chips. Indium in InP wasn't among them, as its two measurements disagree (3 to 4 eV, and 6.7), but our 10.4 eV is at least 55% over both, and with 6.7 the pairs' order would just miss its mark. Our damage may be among any element and has to last only a picosecond or less, whereas a measurement is put down to one element, and sees only defects that last far longer.", "crystal_in_r²SCAN": {"name": "InGaAs2 (CuAu-ordered zinc blende structure)", "axes_in_which_directions_are_indexed_Å": {"a": [4.153, 4.153, 0.0], "b": [-4.153, 4.153, 0.0], "c": [0.0, 0.0, 5.921]}, "volume_per_atom_Å³": 25.53, "masses_Da": {"In": 114.82, "Ga": 69.72, "As": 74.92}, "shortest_distance_between_the_supercell's_images_Å": 17.2, "the_struck_atom's_bonds_Å": {"As": [2.62, 2.62, 2.62, 2.62]}, "the_struck_atom's_Bader_charge": 0.78, "mean_Bader_charges": {"In": 0.78, "Ga": 0.68, "As": -0.73}}, "threshold_in_r²SCAN_for_any_lasting_damage": {"least_found": {"eV": 8.69, "direction": "about 3° off [−1 −1 −1], 67° from pointing at a bonded neighbour"}, "mean_over_random_directions": {"eV": 23.2, "standard_error_eV": 8.5, "standard_error_as_percent": 37, "directions": 6, "note": "In 2 of its 6 directions, the kick empties a site of another element, and none of In."}}, "threshold_in_r²SCAN_for_a_vacancy_and_an_interstitial": {"least_found": {"eV": 8.69, "direction": "about 3° off [−1 −1 −1], 67° from pointing at a bonded neighbour"}, "mean_over_random_directions": {"eV": 29.2, "standard_error_eV": 10.7, "standard_error_as_percent": 37, "directions": 6, "note": "In 4 of its 6 directions, the kick empties a site of another element, and none of In."}}, "by_direction_in_r²SCAN": [{"direction": "about 3° off [1 1 1], 2° from pointing at a bonded neighbour", "unit_vector": [-0.042, 0.795, 0.605], "for_any_lasting_damage_eV": 10.4, "for_a_vacancy_and_an_interstitial_eV": 10.4, "note": "The site that is emptied is one of As."}, {"direction": "about 3° off [−1 −1 −1], 67° from pointing at a bonded neighbour", "unit_vector": [0.013, -0.784, -0.621], "for_any_lasting_damage_eV": 8.69, "for_a_vacancy_and_an_interstitial_eV": 8.69, "doubts": ["Some of these results are doubtful; see the notes after them."], "notes_on_the_results": {"doubts": ["At 9.09 eV the total energy drifted by -0.5 eV, or 5% of the kick."]}}, {"direction": "about 3° off [1 0 0], 56° from pointing at a bonded neighbour", "unit_vector": [0.675, 0.737, -0.029], "for_any_lasting_damage_eV": 18.0, "for_a_vacancy_and_an_interstitial_eV": 18.0}, {"direction": "about 3° off [0 0 1], 50° from pointing at a bonded neighbour", "unit_vector": [0.019, 0.049, 0.999], "for_any_lasting_damage_eV": 18.0, "for_a_vacancy_and_an_interstitial_eV": 18.0}, {"direction": "random direction 1, along [0.59 −0.24 1], 47° from pointing at a bonded neighbour", "unit_vector": [0.49, 0.211, 0.846], "for_any_lasting_damage_eV": 12.5, "for_a_vacancy_and_an_interstitial_eV": 12.5}, {"direction": "random direction 2, along [−0.52 −0.3 1], 24° from pointing at a bonded neighbour", "unit_vector": [-0.129, -0.496, 0.859], "for_any_lasting_damage_eV": 16.4, "for_a_vacancy_and_an_interstitial_eV": 16.4, "note": "The site that is emptied is one of As."}, {"direction": "random direction 3, along [0.85 1 0.05], 36° from pointing at a bonded neighbour", "unit_vector": [-0.081, 0.996, 0.037], "for_any_lasting_damage_eV": 23.7, "for_a_vacancy_and_an_interstitial_eV": 53.8, "note": "The site that is emptied is one of As.", "doubts": ["Some of these results are doubtful; see the notes after them."], "notes_on_the_results": {"doubts": ["At 56.3 eV the atoms were still rearranging when the time ran out.", "The damage at 24.8 eV lies in a narrow window, since the next stronger kick that was tried, 29.7 eV, left none."]}}, {"direction": "random direction 4, along [0.78 1 0.24], 28° from pointing at a bonded neighbour", "unit_vector": [-0.121, 0.975, 0.187], "for_any_lasting_damage_eV": 64.5, "for_a_vacancy_and_an_interstitial_eV": 70.8, "note": "The site that is emptied is one of As.", "doubts": ["Some of these results are doubtful; see the notes after them."], "notes_on_the_results": {"doubts": ["At 67.5 eV the atoms were still rearranging when the time ran out.", "At 74.0 eV the interstitial went so far that it ends nearer a periodic image of its vacancy than the vacancy itself.", "At 74.0 eV the atoms were still rearranging when the time ran out."]}}, {"direction": "random direction 5, along [−0.48 −0.73 1], 14° from pointing at a bonded neighbour", "unit_vector": [0.131, -0.643, 0.754], "for_any_lasting_damage_eV": 11.4, "for_a_vacancy_and_an_interstitial_eV": 11.4, "note": "The site that is emptied is one of As. In this direction the damage was watched three times as long as in others, since that of one kick had healed, or seemed to change, after the usual time."}, {"direction": "random direction 6, along [1 0.68 −0.52], 62° from pointing at a bonded neighbour", "unit_vector": [0.174, 0.9, -0.399], "for_any_lasting_damage_eV": 10.4, "for_a_vacancy_and_an_interstitial_eV": 10.4}], "structures": {"about": "Lengths are in Å, positions are Cartesian, and atoms are counted from 0.", "primitive_cell": {"symbols": ["In", "Ga", "As", "As"], "cell": [[4.1531, 0.0, 0.0], [0.0, 4.1531, 0.0], [0.0, 0.0, 5.9211]], "positions": [[0.0, 0.0, 0.0], [2.0765, 2.0765, 2.9606], [0.0, 2.0765, 1.5979], [2.0765, 0.0, 4.3232]]}, "struck_atom_of_the_primitive_cell": 0, "supercell_in_primitive_vectors": [[3, 0, 2], [0, 3, 2], [-3, 0, 2]], "struck_atom_of_the_supercell": {"number": 0, "starts_at": [-8.306, 0.0, 11.842]}}, "run_times": ["a leg of a r²SCAN trajectory in VASP, 384 runs (144 atoms): 485 to 5,277 s each on 32 vCPUs (AMD EPYC, Intel Xeon).", "r²SCAN relaxation after a trajectory, in VASP, 25 runs (144 atoms): 577 to 3,143 s each on 32 vCPUs (AMD EPYC, Intel Xeon)."]}